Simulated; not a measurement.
{"formula": "CaCuF5", "space_group": "C2/c", "property": "band gap and magnetic moments under pressure", "method": {"name": "r²SCAN, from cells of slightly less and more volume with the shape and atoms relaxed, at 0 K", "program": "dft", "known_error": "In our tests of r²SCAN on nine mostly stiff crystals without moments, the gap's dE/d ln V was on average 1.0 eV from the measured one and its dE/dP 7 meV per GPa, though a soft crystal's error per GPa can be many times that, and those tests say nothing of a magnet's slopes."}, "notes": ["The remaining notes are on the crystal's structure and ground state.", "r²SCAN can choose the wrong magnetic order, or give one to a crystal that really has none."], "caution": "The crystal's structure or ground state is in some doubt; see the notes after the results.", "values": {"gap_slope_with_pressure_meV_per_GPa": null, "gap_slope_with_log_volume_eV": null, "least_direct_gap_slope_with_log_volume_eV": null, "log_moment_slope_with_log_volume": null, "hydrostatic_bulk_modulus_GPa": null}, "structure": {"cell": {"a": 8.902, "b": 6.374, "c": 7.491, "beta": 114.98}, "sites": [["Ca", "4e", 0, 0.454, 0.25], ["Cu", "4a", 0, 0, 0], ["F", "4e", 0, 0.0663, 0.25], ["F", "8f", 0.0132, 0.293, 0.9747], ["F", "8f", 0.2278, 0.0221, 0.6173]], "relaxed_in": "r²SCAN", "starting_structure": "a calculated one from the Alexandria database"}, "ground_state": {"method": "r²SCAN", "program": "dft", "energy_above_hull_meV_per_atom": 9, "band_gap_eV": 1.42, "magnetic_order": "antiferromagnetic"}, "notes_on_the_results": {"notes": ["Under pressure the structure rearranges, with atoms moving by up to 0.19 Å, so the numbers that follow may be far off, and don't count as results. With 2% less and more volume (steps of 0.02 in ln V), and the shape and atoms relaxed, in the same magnetic order, the pressure changes by +1.06 and −1.55 GPa, which is a bulk modulus of 65.3 GPa. Each 1% of volume changes a by 0.30%, b by 0.39% and c by 0.28%, and the angles too. The r²SCAN gap changes by +6 meV when squeezed and by −8 meV when stretched, so dE/d ln V is −0.35 eV and dE/dP is 5.4 meV per GPa. The gap stays direct, so the least direct gap has nearly the same slope. The integral of the spin density's size, which is 0.27 μB per atom, changes by +0.04% when squeezed and by +0.02% when stretched, so d ln m/d ln V is −0.01.", "The remaining notes are on the crystal's structure and ground state.", "The crystal's relaxation began in space group P-1 with 14 atoms in the primitive cell, and ended within 0.03 Å of the higher symmetry of space group C2/c.", "Without a U, the gap in r²SCAN of a compound with moments on an open d shell can be several times too narrow."]}, "run_times": {"this_property": ["r²SCAN relaxation in a fixed cell, 11 runs (28 atoms, 120 k-points, spin-polarised): from 40 s (2 steps) to 2.2 min (7 steps) on 16 vCPUs (AMD EPYC), summing to 16 min.", "r²SCAN single point with band energies, 3 runs (28 atoms, 120 k-points, spin-polarised): from 75 s to 84 s (both of those: bands at 69 k-points) on 16 vCPUs (AMD EPYC), summing to 3.9 min.", "Together these used 5.4 vCPU-hours."]}}